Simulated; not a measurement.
{"formula": "Na3ThF7", "space_group": "Cm", "property": "Bader charges", "method": {"name": "r²SCAN, with Bader's analysis of the density", "program": "our DFT code", "known_error": "In our tests on over 100 crystals, our DFT code's and VASP's mean charges of an element differed by 0.01 e in the median, and by about 0.3 e at most, in perchlorates, where our DFT code's match a calculation with all the electrons."}, "notes": ["A Bader charge is not an oxidation state: in a salt it's usually smaller, and in an alloy it also counts how the atoms share the space.", "Our own script averages the atoms' charges, and gives any maximum of the density on a bond between two like atoms of a non-metal or metalloid to those atoms.", "The values leave out spin–orbit coupling.", "The remaining notes are on the crystal's structure and ground state.", "The gap of a halide in r²SCAN is typically 25 to 35% too narrow, by our tests.", "With spin–orbit coupling a gap in r²SCAN is usually too narrow, so it needn't be nearer the real one than the gap without."], "structure": {"cell": {"a": 7.803, "b": 8.113, "c": 6.615, "beta": 125.07}, "sites": [["Na", "2a", 0, 0, 0], ["Na", "4b", 0.0295, 0.2731, 0.59], ["Th", "2a", 0.4825, 0, 0.0534], ["F", "2a", 0.1254, 0, 0.7636], ["F", "2a", 0.3569, 0, 0.2942], ["F", "2a", 0.669, 0, 0.8839], ["F", "4b", 0.1836, 0.3083, 0.3421], ["F", "4b", 0.3986, 0.2427, 0.8402]], "relaxed_in": "r²SCAN", "starting_structure": "a calculated one from the Alexandria database"}, "values": {"mean_charges_e": {"Na": 0.91, "Th": 2.98, "F": -0.82}, "mean_basin_volumes_Å3": {"Na": 8.7, "Th": 17.9, "F": 17.1}}, "ground_state": {"method": "r²SCAN", "program": "our DFT code", "energy_above_hull_meV_per_atom": 59, "magnetic_order": "none"}, "notes_on_the_results": {"notes": ["The basins leave out 5% of the cell, where the density is under 0.001 electrons per bohr³.", "The remaining notes are on the crystal's structure and ground state.", "Another structure of this formula, one built by analogy with a form of Na₃CeF₇, in space group Cm too, with much the same sites, lies 6 meV per atom below the crystal."]}, "run_times": {"this_property": ["Our DFT code, r²SCAN single point with Bader charges (11 atoms, 245 k-points): 42 s on 4 vCPUs (Intel Xeon)."]}}